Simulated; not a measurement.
{"formula": "Ca5Au6In", "space_group": "Immm", "property": "Mössbauer parameters", "of": {"nucleus": "197Au"}, "method": {"name": "r²SCAN", "program": "dft", "known_error": "Those of linear gold(I) were 11 to 38% too small, and those of square-planar gold(III) up to 1.9 mm/s off, most of all where the measured one is near zero."}, "notes": ["Spin–orbit coupling is left out, which can move the gradients at and beside Au and In. In our tests it moved some heavy elements' by next to nothing, and Bi's in Bi₂Se₃ by over half.", "The line was fitted to shifts from −1.47 to +2.45 mm/s, so one outside that range may be further off."], "caution": "Some of these results are doubtful; see the notes after them.", "values": {"sites": {"Au1": {"isomer_shift_mm_per_s": null, "quadrupole_splitting_mm_per_s": 1.67, "Vzz_1e21_V_per_m2": 14.5, "asymmetry": 0.73, "Vzz_axis": "along c"}, "Au2": {"isomer_shift_mm_per_s": null, "quadrupole_splitting_mm_per_s": -1.26, "Vzz_1e21_V_per_m2": -11.7, "asymmetry": 0.28, "Vzz_axis": "along its bonds to Ca and In"}}}, "structure": {"cell": {"a": 5.051, "b": 7.208, "c": 15.039}, "sites": [["Ca", "2a", 0, 0, 0], ["Ca", "4i", 0, 0, 0.3401], ["Ca", "4j", 0.5, 0, 0.1689], ["Au", "4h", 0, 0.2576, 0.5], ["Au", "8l", 0, 0.2484, 0.1668], ["In", "2d", 0.5, 0, 0.5]], "relaxed_in": "r²SCAN", "starting_structure": "a calculated one from the Alexandria database"}, "ground_state": {"method": "r²SCAN", "program": "dft", "energy_above_hull_meV_per_atom": 60, "magnetic_order": "none"}, "notes_on_the_results": {"notes": ["The parameters are for atoms at rest. Velocities are for the γ ray of 77.3 keV. The splitting has the sign of eQVzz, for the ground level's tabulated quadrupole moment Q of +547 mb (Stone, IAEA, INDC(NDS)-0833, 2021). A site's number counts its element's sites in the structure's order.", "At Au1 the isomer shift comes out as +6.17 mm/s.", "At Au2 the isomer shift comes out as +6.41 mm/s.", "At Au2, a coarser mesh of k-points changes the quadrupole splitting by 0.08 mm/s.", "By Löwdin's projections in the DFT code, Au1's d orbitals hold 9.70 electrons, and dxy + dx²−y² − (dxz + dyz)/2 − dz² is 0.00, with z along the axis of Vzz; Au2's d orbitals hold 9.70 electrons, and dxy + dx²−y² − (dxz + dyz)/2 − dz² is 0.00, with z along the axis of Vzz. These counts move charge from anions to cations, so they compare only between sites with like neighbours, and to about 0.03 electron. A positive imbalance makes Vzz more positive, but uneven p orbitals, which aren't counted, often outweigh it.", "The isomer shift is against a source in Pt, from the density at the nucleus by a straight line that is fitted to the measured shifts of 12 sites. It misses those by nearly a fifth of their range, so the shift isn't given as a value."]}, "run_times": {"this_property": ["r²SCAN single point with electric field gradients (12 atoms, 648 k-points): 54 s on 4 vCPUs (Intel Xeon).", "r²SCAN single point with electric field gradients on a coarser k-mesh as a check (12 atoms, 320 k-points): 58 s on 4 vCPUs (Intel Xeon).", "r²SCAN single point (12 atoms, 320 k-points): 16 s on 16 vCPUs (AMD EPYC).", "Together these used 12 vCPU-minutes."]}}